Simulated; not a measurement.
{"formula": "Ti3In", "space_group": "Pm-3m", "property": "orbital make-up of the electronic states", "method": {"name": "r²SCAN, with Löwdin's projections of the states", "program": "our DFT code", "known_error": "In our tests on 61 crystals, our DFT code and VASP agreed within 0.05 eV on a centre and 1 point on a share nine times in ten, but another choice of orbitals often changes a share by 10 to 60% of itself, and typically moves a centre by 0.1 eV, or by 0.3 for an early metal's d and 0.7 for a metal's p."}, "notes": ["Our DFT code projects the states on free atoms' orbitals, made orthogonal by Löwdin's method, and our own script averages over energy, so counts and shares are approximate.", "A shell's centre is the mean energy of the middle 80% of its filled states, over all its element's atoms, and its marks are the means around their 10% and 90% points. Its count includes its share of the bonds, so a formally empty shell has one too.", "Energies are from the Fermi level, and states are counted down to −17 eV. A shell may have gaps between its marks, so its centre is a mean and needn't be a level. Weight in a distant band can pull a mark far out, and the centre too.", "Densities of states are of both spins, and are converged to about 5%, except beside narrow peaks and in dips. Those at the Fermi level are averaged over about 0.1 eV, so beside a steep edge they take in its tail.", "The rest of the states lies in shells that aren't named, such as most elements' outer s, or in no orbital, as between the atoms. Most metals' empty p shells aren't projected on, so their neighbours' counts and shares take in part of that weight.", "These states are calculated without spin–orbit coupling, which would split In 5p.", "The remaining notes are on the crystal's structure and ground state.", "r²SCAN can give a metal moments that are too large, or that the real one lacks, and can choose the wrong order."], "values": {"filled_shells": {"Ti 3d": {"electrons_per_atom": 2.9, "centre_eV": -1.48, "lower_mark_eV": -3.3, "upper_mark_eV": -0.4}, "In 5s": {"electrons_per_atom": 1.2, "centre_eV": -6.39, "lower_mark_eV": -7.6, "upper_mark_eV": -3.8}, "In 5p": {"electrons_per_atom": 2.9, "centre_eV": -2.43, "lower_mark_eV": -4.6, "upper_mark_eV": -1.0}}, "states_at_the_fermi_level_per_eV_per_atom": 0.58, "mean_states_per_eV_per_atom_in_ranges_from_the_fermi_level": {"−1.5 to 0 eV": 0.95, "−0.3 to 0 eV": 0.52, "0 to 0.3 eV": 0.57, "0 to 1.5 eV": 1.18}, "shares_at_the_fermi_level_percent": {"Ti 3d": 82, "In 5p": 10, "In 5s": 1, "the rest": 8}, "states_at_the_fermi_level_per_eV_per_atom_of_its_element": {"Ti 3d": 0.63, "In 5s": 0.018, "In 5p": 0.23}}, "structure": {"cell": {"a": 4.213}, "sites": [["Ti", "3c", 0, 0.5, 0.5], ["In", "1a", 0, 0, 0]], "relaxed_in": "r²SCAN", "starting_structure": "a calculated one from the Open Quantum Materials Database"}, "ground_state": {"method": "r²SCAN", "program": "our DFT code", "energy_above_hull_meV_per_atom": 0, "magnetic_order": "ferromagnetic"}, "notes_on_the_results": {"notes": ["Within 1.5 eV of the Fermi level the density of states, per eV and atom and averaged over about 0.1 eV, is highest (2.02) at the upper end of that range. Within 1.5 eV of the Fermi level it is lowest (0.49) at −0.25 eV."]}, "run_times": {"this_property": ["Our DFT code, r²SCAN single point with density of states (4 atoms, 9×9×9 k-mesh, 16×16×16 k-mesh for the density of states, spin-polarised): 27 s on 4 vCPUs (AMD EPYC)."]}}